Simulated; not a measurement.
{"formula": "YbCoC2", "space_group": "Amm2", "property": "surface energy and work function", "of": {"face": "(1 1 1)", "terminations": ["C, with C at 0.77 Å and Yb at 0.89 Å beneath it as cut", "Co, with Yb at 0.28 Å beneath it as cut"]}, "method": {"name": "r²SCAN on a slab", "program": "dft", "known_error": "In our r²SCAN tests on four faces of Fe and Ni, work functions were 0.25 to 1.0 eV too low, and Fe's mean surface energy matched measurement; other magnets' are untested."}, "notes": ["The slab was started in the crystal's magnetic order, and no other was tried at the face.", "Its f electrons can settle in other orbitals than the crystal's, which isn't checked directly. In our tests that moved a metal's surface energy by about 0.1 J/m², and made an oxide's far too high.", "The surface stress is rough: in our test on one face of a metal, it went from 0.8 to 1.9 N/m with the mesh and the thickness.", "The moments are sizes, for each element's outermost atoms, however deep those lie. Each is within a sphere whose radius is about 0.4 of its atom's shortest bond, so a change in that bond at the face changes the value by that alone.", "The cut breaks 21.5 Yb–C (2.61 to 2.63 Å), 16.1 Yb–Co (2.89 to 2.93 Å) and 5.4 Co–C (1.90 Å) bonds per nm², for the two new faces together.", "The slab's two sides differ, so its energy and stress are their means, and any pair of numbers is in the order of the terminations.", "The slab is bare and stoichiometric. A learned potential (PET-OMat) chose its cut and starting positions, from which r²SCAN relaxed it, with its middle held. A reconstruction may have been missed, and no other thickness was tried.", "The values leave out spin–orbit coupling.", "The remaining notes are on the crystal's structure and ground state.", "r²SCAN binds trivalent Yb too weakly, by about 0.6 eV for each Yb atom beyond its usual error, and divalent YbCl₂ by 0.4, in our tests against measurement. It also puts Yb's filled 4f levels too high, which narrows the gap of a compound of divalent Yb or closes it.", "r²SCAN can give a metal moments that are too large, or that the real one lacks, and can choose the wrong order."], "caution": "Some of these results are doubtful; see the notes after them.", "structure": {"cell": {"a": 3.562, "b": 4.468, "c": 5.877}, "sites": [["Yb", "2a", 0, 0, 0], ["Co", "2b", 0.5, 0, 0.387], ["C", "4e", 0.5, 0.1539, 0.6978]], "relaxed_in": "r²SCAN", "starting_structure": "a calculated one from the Materials Project", "slab": {"atoms": 20, "thickness_A": 12.6, "surface_cell": {"a": 3.69, "b": 5.13, "gamma": 78.9}}}, "values": {"mean_surface_energy_J_per_m2": 1.61, "work_function_eV": [3.93, 3.43], "mean_tensile_surface_stress_averaged_over_directions_N_per_m": -0.4, "outer_atoms_move_out_from_slab_middle_A": [{"C": -0.32}, {"Co": -0.08}], "moment_within_spheres_of_topmost_atoms_μB": [{"Yb": 0.43, "Co": 0.94}, {"Yb": 0.31, "Co": 0.99}], "their_moment_within_spheres_in_the_crystal_μB": [{"Yb": 0.45, "Co": 0.5}, {"Yb": 0.45, "Co": 0.5}]}, "ground_state": {"method": "r²SCAN", "program": "dft", "energy_above_hull_meV_per_atom": 0, "magnetic_order": "ferromagnetic"}, "notes_on_the_results": {"notes": ["Those differ slightly, which adds to the error of any difference between the runs, and can by itself fail a check.", "The remaining notes are on the crystal's structure and ground state.", "Spin–orbit coupling takes the ground state's density of states at the Fermi level from 0.44 to 0.57 per eV per atom."]}, "run_times": {"this_property": ["The learned potential PET-OMat, first guess at the structure, which DFT may not use (4 atoms): 10 s on 4 vCPUs (AMD EPYC).", "The learned potential PET-OMat, screening and relaxations of candidate slabs, 3 runs (at most 96 atoms): from 34 s (1 face) to 2.2 min (12 faces) on 16 vCPUs (AMD EPYC), summing to 3.5 min.", "r²SCAN relaxation in a fixed cell, 4 runs (spin-polarised, cell with vacuum): from 39 s (12 atoms, 110 k-points, 6 steps) to 2.6 min (32 atoms, 63 k-points, 5 steps) on 16 vCPUs (AMD EPYC), summing to 7.6 min.", "r²SCAN single point, 7 runs (spin-polarised): from 33 s (4 atoms, 4,560 k-points) to 2.0 min (20 atoms, 165 k-points, cell with vacuum) on 16 vCPUs (AMD EPYC), summing to 7.5 min.", "r²SCAN single point, with its SCF unconverged (32 atoms, 130 k-points, spin-polarised, cell with vacuum): 27 min on 16 vCPUs (AMD EPYC).", "r²SCAN single point (32 atoms, 130 k-points, spin-polarised, cell with vacuum): 23 min on 32 vCPUs (AMD EPYC).", "Together these used 24 vCPU-hours.", "These runs were for 4 cuts of its faces together."]}}